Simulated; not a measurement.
{"property": "formation energy and charge levels of a defect in a 2D semiconductor or insulator", "host": "monolayer MoSe₂ (2H)", "formula": "MoSe2", "defect": "Li on a site of Se", "symbol": "Li_Se", "series": ["Atoms on a site of Se, in monolayer MoSe₂, with what is put in changing", "Monolayers with Li on the site of an anion, with the host changing"], "method": "Plane-wave PAW DFT in our DFT code, on a free-standing monolayer that repeats only in its plane, with no symmetry and no vibrations. r²SCAN+rVV10 made 85 rough relaxations in a cell of 48 sites at one k-point, from different sites, remade bonds, random moves and net spins, and from the lowest neutral shapes among 120 relaxations in a learned potential. The search had no starts from the learned potential PET-MAD. In 3,051 other cases its starts gave a neutral form over 0.1 eV (4% of a typical gap) below the other first starts' in 1.0%, and such a form of another defect in 2.4%. That test covered only neutral states. r²SCAN+rVV10 relaxed the lowest few at each charge in the main cell of 108 sites at Γ, and HSE06, which has no dispersion here, relaxed the lowest few of those, and each charge's shape at the next. r²SCAN+rVV10 also tried HSE06's lowest. rev-vdW-DF2 relaxed only r²SCAN+rVV10's lowest, or failing that HSE06's. Each of these three functionals has its own lattice, which is held. Forces were brought under 0.025 eV/Å. The charges from −2 to +2 were tried. The screened hybrid is a single point on HSE06's structure. It is r²SCAN with a share of exact exchange that follows the sheet's calculated screening, from 6% at short range to 100% at long range. Spin–orbit coupling is only in the values that name it, which are single points with any moment along the normal. Each listed charge's lowest state in the main cell was tested by our DFT code's search for lower electronic states. A charged cell is corrected to a lone defect by our own form of the dielectric-slab correction (after Komsa and others, Phys. Rev. X 4, 031044), with r²SCAN+rVV10's static polarisabilities and the far atoms' potentials.", "lab_check_and_known_error": "This kind missed its lab check for levels, sites and ionisation energies, and passed it for the type of doping. The levels were measured by tunnelling in Mo and W dichalcogenides on substrates, while these sheets are free, and are themselves uncertain by 0.1 to 0.35 eV. With spin–orbit shifts added, HSE06's one-electron levels missed 21 measured depths by 0.30 eV on average (14% of the gap, against a mark of 10%), mostly by being shallower, and ordered 87% of clearly different pairs rightly. Its charge transition levels missed 12 by 0.29 eV (15%), the screened hybrid's by 0.27 (14%), and both ordered only 55% rightly. HSE06 had the measured type of doping in 24 of 26 cases, and the site, shape or spin in 10 of 14, some of them measured on thicker crystals, and two hosts' ionisation energies missed by 3% on average. Before doubtful measurements were set aside those were 25 of 29, 10 of 15 and, for three hosts, 6%. No formation energy was checked against a measurement. In r²SCAN+rVV10, and mostly in Mo and W dichalcogenides, a cell about twice as large moved formation energies and levels by 0.02 eV on average (under 1% of the mean energy or gap), though a shallow carrier's can move by 0.2. In that functional VASP repeated 49 formation energies to 0.02 eV on average (0.7% of their mean size), and 99 levels to under 0.01 eV (0.3% of the gap). In 59 cases from across this kind, a search with three times the starts found an HSE06 state that was over 0.1 eV lower (4% of a typical gap) at 10 of 195 charges, by up to 0.85 eV, though at none in a Mo or W dichalcogenide.", "definitions": "A defect counts as named while its guests stay near their sites and no other atom leaves its own by most of a bond. Other defects of the same atoms, such as swaps, weren't searched in full. Charge transition levels are thermodynamic, between the lowest shapes and spins found at each charge, and include the weakly screened energy of charging a sheet in vacuum. Of the band gaps, only the screened hybrid's and G₀W₀'s have that energy too, so a level just beyond another method's edge (a negative depth) can be inside a free sheet's gap. The screened hybrid's depths can be a few tenths of an eV too large, as its gap is mostly wider than G₀W₀'s and lacks spin–orbit coupling. A substrate or a dielectric would narrow the gap, and make donors and acceptors shallower. A carrier spreads over the cell if its mean weight on the outer half of the atoms is over 60% of that on all. A charge that is only such a carrier isn't counted, and a method that doesn't hold a charge has no value for its levels. A defect that is positive at mid-gap acts as a donor, and one that is negative as an acceptor, while a neutral one may still be a deep trap. There two charges are given where a level lies within 0.1 eV, and a neutral defect's spread carrier counts as given up. The screening length is 2π times the in-plane polarisability. One-electron levels are Kohn–Sham eigenvalues above that method's valence band, aligned by the far atoms with no charge correction. They're among the ten bands on either side of the last filled one, less those that spread over the cell. Without spin or spin–orbit coupling each holds two electrons. HSE06's solid reservoirs have r²SCAN+rVV10's cells, which are scaled to its own minimum unless they hold layers, chains or molecules. In a limit that is rich in one of the host's elements, the monolayer sets the other's, and no further compound is considered. A method in which the monolayer is unstable against its elements has no such limits. Heights count from the bent sheet, and nearest atoms are in Å from the defect's middle, with z along the normal. Moments are Hirshfeld's. A small v is a vacancy.", "notes": ["At the charge +2, r²SCAN+rVV10 didn't hold a further hole at the defect.", "In r²SCAN+rVV10 the level to the charge -2 lies well inside the conduction band, and isn't listed."], "host_values": {"lattice_constants_Å": {"HSE06": [3.281], "r²SCAN+rVV10": [3.304], "rev-vdW-DF2": [3.304]}, "bonds_in_HSE06_Å": {"Mo–Se": [2.51]}, "band_gap_eV": {"HSE06": 1.98, "screened hybrid": 2.44, "r²SCAN+rVV10": 1.57, "rev-vdW-DF2": 1.49, "r²SCAN+rVV10 with spin–orbit coupling": 1.46, "G₀W₀ from r²SCAN, on HSE06's structure": 2.18}, "valence_band_from_the_vacuum_eV": {"HSE06": -5.72, "screened hybrid": -5.99, "r²SCAN+rVV10": -5.58, "rev-vdW-DF2": -5.53, "r²SCAN+rVV10 with spin–orbit coupling": -5.48}, "static_screening_length_in_r²SCAN+rVV10_Å": 49.5, "carriers_trapped_by_the_perfect_sheet": {"about": "In the same cells and methods, the sheet with no defect was searched for a pair of holes or of electrons that traps itself, from joined atoms and broken bonds, and in HSE06 for a single carrier, from a few distortions. A positive depth means that they are lower trapped than in the band, and a negative one that the state is metastable. No barrier to trapping was calculated, and none of this was checked against a measurement.", "states": [{"carriers": "an electron", "structure_in_HSE06": "No bond is made or broken. The largest moment is 0.53 μB, on Mo.", "transition": "(0/-1)", "below_the_conduction_band_eV": {"HSE06": -0.29, "screened hybrid": -0.07}}]}, "formation_energy_eV_per_formula_unit": {"HSE06": -2.31, "r²SCAN+rVV10": -2.05, "rev-vdW-DF2": -1.85}}, "formation_energy_when_neutral_eV": {"from bcc Li and solid Se (P3_121)": {"HSE06": 1.84, "r²SCAN+rVV10": 1.86, "rev-vdW-DF2": 1.82}, "on the two limits": "They are lower bounds, since a guest's own compounds with the host's elements may form first, which can raise them by several eV.", "Mo-rich, with Li from bcc Li": {"HSE06": 0.68, "r²SCAN+rVV10": 0.84, "rev-vdW-DF2": 0.9}, "Se-rich, with Li from bcc Li": {"HSE06": 1.84, "r²SCAN+rVV10": 1.86, "rev-vdW-DF2": 1.82}}, "charge_with_the_Fermi_level_at_mid_gap": {"HSE06": "0", "screened hybrid": "0", "r²SCAN+rVV10": "0", "rev-vdW-DF2": "0"}, "charges_stable_within_the_gap": {"HSE06": [1, 0, -1], "screened hybrid": [1, 0, -1]}, "charge_transition_levels": [{"transition": "(+1/0)", "from_the_vacuum_eV": {"HSE06": -5.19, "screened hybrid": -5.17, "r²SCAN+rVV10": -5.19, "rev-vdW-DF2": -5.11, "r²SCAN+rVV10 with spin–orbit coupling": -5.18}, "above_the_valence_band_eV": {"HSE06": 0.53, "screened hybrid": 0.81, "r²SCAN+rVV10": 0.39, "rev-vdW-DF2": 0.42, "r²SCAN+rVV10 with spin–orbit coupling": 0.3}, "below_the_conduction_band_eV": {"HSE06": 1.44, "screened hybrid": 1.62, "r²SCAN+rVV10": 1.18, "rev-vdW-DF2": 1.07, "r²SCAN+rVV10 with spin–orbit coupling": 1.16}}, {"transition": "(0/-1)", "from_the_vacuum_eV": {"HSE06": -4.3, "screened hybrid": -4.27, "r²SCAN+rVV10": -4.28, "rev-vdW-DF2": -4.21, "r²SCAN+rVV10 with spin–orbit coupling": -4.27}, "above_the_valence_band_eV": {"HSE06": 1.42, "screened hybrid": 1.72, "r²SCAN+rVV10": 1.3, "rev-vdW-DF2": 1.32, "r²SCAN+rVV10 with spin–orbit coupling": 1.21}, "below_the_conduction_band_eV": {"HSE06": 0.56, "screened hybrid": 0.72, "r²SCAN+rVV10": 0.27, "rev-vdW-DF2": 0.17, "r²SCAN+rVV10 with spin–orbit coupling": 0.26}}], "agreement_of_the_methods": "HSE06, r²SCAN+rVV10 and rev-vdW-DF2 agree on the sign of the formation energy from the elements, and span 0.04 eV, or 2% of the largest. HSE06, screened hybrid, r²SCAN+rVV10 and rev-vdW-DF2 agree on its charge at mid-gap. From the vacuum, the 4 functionals' (+1/0) levels span 0.08 eV, or 4% of HSE06's gap. From the vacuum, the 4 functionals' (0/-1) levels span 0.09 eV, or 5% of HSE06's gap.", "states": [{"charge": 1, "method": "HSE06", "net_spin_μB": 0, "structure": "One Li lies 0.81 Å outwards and 0.61 Å sideways from a site of Se, with 2 Se at 2.79 Å and 2 Mo at 2.98 Å. From it, that site's other neighbours are 1 Mo at 3.47 Å.", "Bader_charges_e": ["Li +0.91"], "one_electron_levels_in_the_gap_eV": {"HSE06": ["1.31: empty, 70% on Mo, 27% on Se", "1.35: empty, 70% on Mo, 27% on Se"], "r²SCAN+rVV10 with spin–orbit coupling": ["0.79 (×2): empty", "0.84 (×2): empty"]}, "charge_correction_eV": 0.79, "nearest_atoms": ["Li 0.00 0.00 2.38", "Mo -2.08 1.21 -0.11", "Mo -0.52 -1.50 -0.13", "Mo 1.05 1.21 -0.13", "Se 1.07 -2.44 1.59", "Se 2.65 0.30 1.59", "Se 1.06 3.05 1.58", "Se -2.11 -2.44 1.58", "Se -3.70 0.30 1.59", "Se -2.11 3.06 1.59", "Se -0.53 0.31 -1.82"]}, {"charge": 0, "method": "HSE06", "net_spin_μB": 1, "structure": "One Li lies 0.61 Å outwards and 0.43 Å sideways from a site of Se, with 2 Se at 2.87 Å and 3 Mo at 2.90 (×2) and 3.18 Å.", "largest_moments_μB": ["Mo 0.60", "Mo 0.60", "Mo -0.22", "Mo -0.11"], "Bader_charges_e": ["Li +0.90"], "one_electron_levels_in_the_gap_eV": {"HSE06": ["0.42: up, filled, 67% on Mo, 29% on Se", "1.60: up, empty, 71% on Mo, 25% on Se", "1.65: down, empty, 70% on Mo, 25% on Se", "1.79: down, empty, 67% on Mo, 29% on Se"], "r²SCAN+rVV10 with spin–orbit coupling": ["0.46: filled", "1.08: empty", "1.15: empty", "1.26: empty"]}, "nearest_atoms": ["Li 0.00 0.00 2.18", "Mo 0.00 -2.21 -0.11", "Mo -1.65 0.46 -0.17", "Mo 1.63 0.46 -0.17", "Se 1.59 2.31 1.57", "Se -1.60 2.31 1.57", "Se 1.59 -3.16 1.59", "Se -1.60 -3.16 1.58", "Se 3.20 -0.44 1.58", "Se -3.21 -0.44 1.58", "Se -0.01 -0.41 -1.82"]}, {"charge": -1, "method": "HSE06", "net_spin_μB": 2, "structure": "One Li lies 0.47 Å outwards from a site of Se, with 3 Mo at 2.87 and 2.89 (×2) Å.", "largest_moments_μB": ["Mo 0.70", "Mo 0.70", "Mo 0.70", "Mo -0.13", "Mo -0.13", "Mo -0.13"], "Bader_charges_e": ["Li +0.89"], "one_electron_levels_in_the_gap_eV": {"HSE06": ["0.62 (×2): up, filled, 69% on Mo, 27% on Se"], "r²SCAN+rVV10 with spin–orbit coupling": ["0.68: filled", "0.72: filled"]}, "charge_correction_eV": 0.67, "nearest_atoms": ["Li 0.00 0.00 2.03", "Mo -1.64 0.93 -0.17", "Mo -0.02 -1.87 -0.17", "Mo 1.60 0.93 -0.17", "Se 1.57 -2.75 1.57", "Se -3.20 -0.01 1.57", "Se -1.61 2.76 1.57", "Se 1.57 2.76 1.57", "Se -1.61 -2.75 1.57", "Se 3.16 -0.01 1.57", "Se -0.02 0.00 -1.82"], "next_states_found": [{"higher_by_eV": {"HSE06": 0.18}, "net_spin_μB": 0, "structure": "One Li lies 0.46 Å outwards and 0.14 Å sideways from a site of Se, with 3 Mo at 2.81 and 2.92 (×2) Å. Its moments are opposed (a broken-symmetry state), so this isn't a true gap between multiplets."}, {"higher_by_eV": {"HSE06": 0.31}, "net_spin_μB": 0, "structure": "One Li lies 0.47 Å outwards and 0.31 Å sideways from a site of Se, with 3 Mo at 2.77 and 2.93 (×2) Å and 2 Se at 2.97 Å."}]}], "lowest_neutral_shapes_of_the_search": [{"method": "r²SCAN+rVV10, roughly, in the small cell", "above_the_lowest_eV": 0.0, "net_spin_μB": 1, "structure": "One Li lies 0.64 Å outwards and 0.46 Å sideways from a site of Se, with 2 Se at 2.87 and 2.89 Å and 3 Mo at 2.91, 2.94 and 3.23 Å."}, {"method": "r²SCAN+rVV10, roughly, in the small cell", "above_the_lowest_eV": 0.83, "net_spin_μB": 3, "structure": "One Li lies 0.52 Å outwards from a site of Se, with 3 Mo at 2.94 (×2) and 2.98 Å."}], "run_times": ["r²SCAN+rVV10 single point in our DFT code (48 atoms): 16 s on 4 vCPUs (AMD EPYC).", "r²SCAN+rVV10 rough relaxations of the search, up to eight in turn, in our DFT code, 24 runs (48 atoms): 39 to 5,860 s each on 4 vCPUs (AMD EPYC 9755).", "relaxations with a learned potential, and not DFT (48 atoms): 10 s on one shared H100.", "r²SCAN+rVV10 single point in our DFT code, 5 runs (108 atoms): 37 to 191 s each on 16 vCPUs (AMD EPYC, AMD EPYC 9755).", "r²SCAN+rVV10 relaxation in our DFT code, 11 runs (108 atoms): 133 to 1,550 s each on 16 vCPUs (AMD EPYC 9755, Intel Xeon 6975P-C, Intel Xeon Platinum 8259CL).", "HSE06 single point in our DFT code (108 atoms): 18 s on one H200.", "HSE06 relaxation in our DFT code, 10 runs (108 atoms): 15 to 92 s each on one H100.", "HSE06 search for a lower electronic state in our DFT code, 3 runs (108 atoms): 45 to 55 s each on one H100.", "r²SCAN+rVV10 search for a lower electronic state in our DFT code, 4 runs (108 atoms): 598 to 2,544 s each on 16 vCPUs (AMD EPYC 9755).", "screened hybrid single point in our DFT code (108 atoms): 23 s on one H200.", "screened hybrid single point with a search for a lower electronic state in our DFT code, 3 runs (108 atoms): 43 to 118 s each on one H100.", "rev-vdW-DF2 single point in our DFT code (108 atoms): 30 s on 16 vCPUs (AMD EPYC).", "rev-vdW-DF2 relaxation with a search for a lower electronic state in our DFT code, 3 runs (108 atoms): 106 to 379 s each on 16 vCPUs (AMD EPYC 9755).", "r²SCAN+rVV10 spin–orbit single point in our DFT code (108 atoms): 14 s on one H200.", "r²SCAN+rVV10 spin–orbit single point with a search for a lower electronic state in our DFT code, 3 runs (108 atoms): 20 to 48 s each on one H100."]}